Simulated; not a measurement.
{"formula": "Ca2AlF7", "space_group": "Pnma", "property": "vacancy", "of": {"defect": "Al vacancy", "charge": 0}, "method": {"name": "r²SCAN supercell, relaxed in a fixed cell", "program": "dft", "known_error": "In 25 pure metals the vacancy's energy was 0.3 eV from the measured one on average and up to 1.1 eV off, and five vacancies other than O's in compounds with a gap were 0.2 to 1.1 eV too low; no alloy or metallic compound was checked, and of magnetic compounds only two oxides, whose O vacancies were 0.3 and 0.9 eV too high."}, "notes": ["It is in a supercell of 80 atoms that repeats every 10.4 Å.", "In the compound the chemical potential of Al is at most its element's, and wherever it is lower, the vacancy costs less by as much.", "Only the neutral defect was calculated, though in a crystal with a gap a charged one may cost less.", "The remaining notes are on the crystal's structure and ground state.", "The gap of a halide in r²SCAN is typically 25 to 35% too narrow, by our tests."], "caution": "Some of these results are doubtful; see the notes after them.", "structure": {"cell": {"a": 7.677, "b": 6.987, "c": 9.525}, "sites": [["Ca", "4c", 0.1161, 0.25, 0.2415], ["Ca", "4c", 0.3044, 0.25, 0.8936], ["Al", "4c", 0.3118, 0.25, 0.5564], ["F", "4c", 0.0331, 0.25, 0.0088], ["F", "4c", 0.0967, 0.25, 0.6263], ["F", "4c", 0.374, 0.25, 0.1281], ["F", "8d", 0.1294, 0.5712, 0.1853], ["F", "8d", 0.2485, 0.5736, 0.9246]], "relaxed_in": "r²SCAN", "starting_structure": "a measured one from the Crystallography Open Database"}, "values": {"formation_energy_with_its_atom_put_in_its_element_eV": 17.84, "the_same_with_no_atom_moved_eV": 19.46, "element_as": "fcc Al (space group Fm-3m)", "change_of_net_moment_muB": 1.0}, "ground_state": {"method": "r²SCAN", "program": "dft", "energy_above_hull_meV_per_atom": 1, "magnetic_order": "none"}, "notes_on_the_results": {"notes": ["Relaxing moves the nearest atoms: 6 F by between 0.59 Å inwards and 0.40 Å outwards. That counts only the distance from the site, and the whole move is up to 1.99 Å. The distances that shorten by 0.4 Å or more, to under 3.6 Å, are 1 Ca–Ca from 3.84 to 3.40 Å, 1 Ca–F from 3.44 to 2.37 Å, 1 Ca–F from 3.44 to 2.50 Å, 1 Ca–F from 4.82 to 2.99 Å, 1 Ca–F from 3.82 to 3.04 Å, 1 F–F from 2.51 to 1.58 Å and 13 more, which may include new bonds.", "The crystal's gap in r²SCAN is 8.17 eV, and the vacancy leaves 2.0 electrons in it, about 0.6 eV above the valence band, and 1.0 empty states in it, about 2.1 eV above the valence band, and 2.0 empty states in it, about 2.8 eV above the valence band. Further filled levels lie up to about 0.2 eV above the valence band.", "Many real oxides, nitrides and halides trap a hole on one or two anions beside a cation's vacancy, and a functional without exact exchange tends to spread it. So such a vacancy's empty levels may lie much deeper in the gap, and nothing here shows that it is a shallow acceptor.", "A learned potential (PET-OMat) gave DFT its first guess. It also pushed the atoms around this vacancy to look for other minima, and the lowest that it reached in that way led DFT to the form that counts. Such a search can miss a still lower one. Eight further starting structures for DFT had a new bond between two of the vacancy's anions, or one anion moved into the empty site. Those gave no clearly lower form. Also relaxed: the same site from a starting structure with an anion in the empty site, 0.05 eV higher (its largest move is F's 2.35 Å, its shortest new contact is F–F at 1.56 Å and its highest filled level lies about 0.6 eV above the valence band); the same site from a starting structure with an anion in the empty site, 0.14 eV higher (its largest move is F's 2.53 Å, its shortest new contact is F–F at 1.65 Å and its highest filled level lies about 0.4 eV above the valence band); the same site from a starting structure with bonded anions, 0.30 eV higher (its largest move is F's 1.29 Å, its shortest new contact is F–F at 1.46 Å and its highest filled level lies about 0.7 eV above the valence band); the same site from the undistorted crystal, 0.70 eV higher; the same site from its first guess, 0.75 eV higher; the same site from a starting structure with bonded anions, 0.94 eV higher; the same site from a starting structure with bonded anions, 1.46 eV higher."]}, "run_times": {"this_property": ["The learned potential PET-OMat, relaxations of a supercell with a vacancy (79 atoms, 1 defect position): 64 s on 16 vCPUs (AMD EPYC).", "r²SCAN relaxation in a fixed cell, 23 runs (9 k-points): from 47 s (80 atoms, 6 steps) to 9.0 min (79 atoms, spin-polarised, 14 steps) on 16 vCPUs, summing to 54 min.", "r²SCAN single point, 26 runs (79 atoms, spin-polarised): from 23 s to 87 s (both of those: 9 k-points) on 16 vCPUs, summing to 24 min.", "r²SCAN single point, 2 runs (40 atoms): 28 s (18 k-points) and 44 s (32 k-points) on 4 vCPUs (Intel Xeon).", "Together these used 21 vCPU-hours.", "Its runs, timed or not, include those on the perfect crystal, but not any shared ones behind its element's energy."]}}